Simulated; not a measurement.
{"formula": "Y8Si11", "space_group": "Imm2", "property": "dilute substitutional solute", "of": {"solute": "Zn"}, "method": {"name": "r²SCAN supercell, relaxed in a fixed cell and corrected for its strain", "program": "dft", "known_error": "In pure non-magnetic metals, plain r²SCAN missed 22 measured heats of solution by 0.13 eV on average and up to 0.5, 32 changes of volume by 0.6 Å³ and up to 3.8, with transition metals' the worst, and 18 bindings with a vacancy by 0.07 eV and up to 0.2, and all three heats at saturation were 0.3 to 0.7 eV too high; no compound was checked."}, "notes": ["An element's sites are numbered in the order in which the structure lists them."], "values": {"replaces": "Si", "site": ["Si", "4d", 0, 0.2968, 0.5587], "heat_of_solution_from_its_element_eV": -0.41, "chemical_potential_of_the_replaced_atom_for_that_heat_from_its_element_eV": -0.2, "heat_of_solution_at_saturation_eV": 0.09, "change_of_volume_Å3_per_solute_atom": 4.8}, "structure": {"cell": {"a": 4.233, "b": 7.671, "c": 24.01}, "sites": [["Y", "2a", 0, 0, 0], ["Y", "2a", 0, 0, 0.2731], ["Y", "2b", 0, 0.5, 0.0046], ["Y", "2b", 0, 0.5, 0.2754], ["Y", "4d", 0, 0.2503, 0.8717], ["Y", "4d", 0, 0.2565, 0.1437], ["Si", "2a", 0, 0, 0.3973], ["Si", "2a", 0, 0, 0.5912], ["Si", "2a", 0, 0, 0.6893], ["Si", "2b", 0, 0.5, 0.3993], ["Si", "2b", 0, 0.5, 0.6805], ["Si", "4d", 0, 0.247, 0.4595], ["Si", "4d", 0, 0.256, 0.747], ["Si", "4d", 0, 0.2968, 0.5587]], "relaxed_in": "r²SCAN", "starting_structure": "a calculated one from the Open Quantum Materials Database"}, "ground_state": {"method": "r²SCAN", "program": "dft", "energy_above_hull_meV_per_atom": 4, "magnetic_order": "none"}, "notes_on_the_results": {"notes": ["One atom of Zn took the place of one of Si or Y in a supercell of 76 atoms that repeats every 11.4 Å, and the atoms were relaxed in the fixed cell. Each of 14 unlike sites was calculated.", "Its heat of solution on Si8 is −0.41 eV, counted from hcp Zn (space group P6_3/mmc), so dissolving it gives off heat. That is for the growth of the host that favours the solute most, with a chemical potential, counted from the element at 0 K, of −0.20 eV for Si, in equilibrium with solid Y₃Si₅ from our own calculations and solid YSi from the Materials Project. The heat would be −0.26 eV on Si2, −0.16 eV on Si3, −0.13 eV on Si6, −0.12 eV on Si5, 0.29 eV on Si1, 0.33 eV on Si4, 0.43 eV on Si7, 1.42 eV on Y5, 1.52 eV on Y4, 1.53 eV on Y2, 1.69 eV on Y1, 1.81 eV on Y6 and 2.40 eV on Y3, in the growth that favours each. At saturation the heat on Si8 is 0.09 eV, with chemical potentials, counted from the elements at 0 K, of −0.50 eV for Zn and −0.20 eV for Si, in equilibrium with solid Y₃Si₅ from our own calculations, solid YSi from the Materials Project and solid Y₂ZnSi₃ from Alexandria. That heat depends on how stable solid Y₃Si₅ and solid Y₂ZnSi₃ really are, for which only a predicted structure was used. The higher the heat at saturation, the less dissolves.", "With the Zn on Si8, relaxing moves the nearest atoms: 2 Si by 0.09 Å outwards. The Zn ends 0.32 Å off the site, and as nearest neighbours has 3 Si at 2.30 to 2.34 Å. By the cell's stress and the host's bulk modulus, each atom of Zn would swell the crystal by 4.8 Å³, or 23% of a mean atom's volume. This state has no moments, and no run started with one on the solute.", "On Si2 the Zn would change the volume by +3.7 Å³, and has 3 Si at 2.36 Å. On Si3 it would change the volume by +4.5 Å³, and has 3 Si at 2.32 to 2.38 Å. On Si6 it would change the volume by +3.8 Å³, and has 3 Si at 2.37 to 2.41 Å. On Si5 it would change the volume by +5.0 Å³, and has 3 Si at 2.36 to 2.40 Å. On Y5 it would change the volume by −4.6 Å³, ends 0.95 Å off the site, and has 3 Si at 2.61 Å and 3 Y at 3.03 to 3.10 Å.", "No site between the atoms was calculated. Each cell was relaxed again after the Zn had been pushed 0.3 Å off its place, so that no symmetry could hold it. That lowered the cell's energy by 0.28 eV for the lone Zn on Si5, and the results above are for that form. A lower form may still have been missed. Zero-point motion and the entropy of vibrations are left out."]}, "run_times": {"this_property": ["Choice of a supercell: 2 s on 16 vCPUs (Intel Xeon).", "r²SCAN single point, 18 runs: from 39 s (19 atoms, 384 k-points) to 5.3 min (76 atoms, 96 k-points) on 16 vCPUs, summing to 55 min.", "r²SCAN relaxation in a fixed cell, 43 runs (76 atoms, 12 k-points): from 35 s (4 steps) to 96 s (9 steps) on 16 vCPUs (AMD EPYC), summing to 40 min.", "Together these used 25 vCPU-hours.", "Its runs, timed or not, include those on the perfect crystal, but not any shared ones behind its elements' energies and its competing phases."]}}